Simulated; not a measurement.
{"property": "capture of carriers at a defect's level", "host": "β-Si₃N₄", "formula": "Si3N4", "space_group": "P6_3/m", "defect": "Hf on a site of Si next to Hf on a site of Si", "symbol": "Hf_Si–Hf_Si", "level": "(-2/-3)", "series": ["Capture at the levels of Hf_Si–Hf_Si in β-Si₃N₄", "Capture at the (-2/-3) level of Hf_Si in β-Si₃N₄, alone and with a neighbouring defect"], "method": "Every value is calculated by DFT, and not measured, in our plane-wave PAW DFT code. Each is under its method's name: the screened hybrid HSE06; DD-r²SCAN, which is r²SCAN with a share of 1/ε∞ = 0.248 of unscreened exact exchange; the middle-range hybrid HISS; or plain r²SCAN, whose gap is too narrow. The cell has 168 sites, on r²SCAN's lattice, with one mean-value k-point and smooth cutoffs centred on 480 eV (HSE06 and HISS) and 510 eV (DD-r²SCAN and r²SCAN). Each charge's start came from a search of many sites, shapes and spins in r²SCAN and HSE06, on an earlier build. HSE06 relaxed those starts. To find two states that a downhill path joins, one charge's structure is then given the other charge and relaxed. Each method relaxed both states at those spins, and followed each along the line through the minima, with closed shells kept unpolarised. Lower electronic states were searched for at both minima's structures, and not at the other points. The points take a looser SCF tolerance than the default, which moved a test's energy by under 0.2 meV. Where the carrier leaves its orbital on the defect, the difference of the two curves is extended as a straight line. Levels have Kumagai and Oba's correction (Phys. Rev. B 89, 195205), and count from that method's own band edges. The ions beyond the cell are added, as a second vibration that a point charge displaces, to the relaxation energies, Huang–Rhys factors, light, barriers and cross-sections. Cross-sections follow Alkauskas, Yan and Van de Walle (Phys. Rev. B 90, 075202), on each method's anharmonic curves. All take HSE06's electron–phonon coupling with the bands within 26 meV of the edge, uncorrected for the cell's charge, and a point charge's Sommerfeld factor at HSE06's harmonic mean mass. That analysis is by our own code. There is no spin–orbit coupling, dispersion term, vibrational entropy or narrowing of the gap by vibrations.", "lab_check": {"result": "This kind missed most of the marks that were set before it was compared with measurements. Only its levels passed. The figures are HSE06's, mostly for Si, Ge and GaN, and no gate oxide or silicon nitride was checked.", "levels": "Passed in HSE06 and DD-r²SCAN, and missed in the other two. 55 of 57 were found, and missed by 0.13 eV on average (10% of the gap), and by up to 0.67. DD-r²SCAN's missed by 0.13, HISS's by 0.18 and r²SCAN's by 0.28. Differences within a host missed by 0.14 eV, which is 90% of their mean size, though those over 0.2 eV had the right sign in 93% of pairs. The only three in oxides (Ga₂O₃ and ZnO) were all about 0.4 eV too shallow (34 to 71% of their depth). HSE06's gaps of GaN and AlN are 8% too narrow, and the other hybrids' 5 to 16% too wide. Oxides' gaps may be further off.", "relaxation_energies": "Missed. 20 were too large by 0.17 eV on average (53% of the measured mean), as an offset and not a factor, and the other hybrids' were larger still. In GaN about 0.07 eV of that comes from how the measured ones are defined. Changes within a host were good to 28%, and those over 0.1 eV had the right sign in 96% of pairs. Ten phonon energies were 37% too low, largely as they leave out the ions beyond the cell.", "light": "Missed. All 16 energies were too low, by 0.45 eV on average (17%; DD-r²SCAN's missed by 12% and HISS's by 11%) and by up to 1.3 in ZnO, though changes over 0.2 eV within a host all had the right sign. Ten widths in GaN were within 11% on average, but their order was unreliable.", "cross_sections": "Missed badly. 30 of 44 got a value. The 16 that release under three times their relaxation energy were off by a median factor of 10, and by up to 10⁵. The other 14 were off by a median factor of about 6,000, and by up to 10¹⁰ or more, nearly all too low, as were all 7 at attractive centres.", "barriers": "Missed. The cross-sections' own had a value for only 11, which missed by 0.02 eV on average, or as much as their size. Of the 16 classical barriers on the curves, 8 were under 0.1 eV, and the rest were 0.12 to 2.3 eV. So a high barrier or a small cross-section here doesn't show that the real capture is slow."}, "known_error": "A random sample, of 69 levels of 25 defects, was repeated in HSE06 in a cell about twice as large, at one k-point. In gaps over 2 eV the levels moved by 0.3% of the gap on average, the relaxation energies by 1.5% of their mean and the barriers by 5% of theirs. In narrower gaps those were 1.3%, 7% and 27%, the last mostly in a few cases. Cross-sections typically moved under twofold, but at worst by over 10⁵ (in Ge). By the later, fuller set of those repeats, about one in nine distances between the minima, and one in seven Huang–Rhys factors, moved by 10% or more. Searching 26 crossings in all coordinates changed their barriers by about 20% of their mean, and lowered 5 by over 0.1 eV. In a small cell, VASP's HSE06 repeated 172 sums of the two relaxation energies to 0.3% of their mean in the wider gaps, and to 0.5% in the narrower. In one more it ended in another electronic state, and was 55% higher. A barrier that rests on an extended curve is rough. Searching 61 defects again, with three times the random moves, found a lower state at 7 of their 183 stable charges (4%).", "definitions": "Q is the mass-weighted distance along the straight line from the higher charge's minimum (x = 0) to the lower's (x = 1). A charge's relaxation energy is its energy at the other's structure above its own minimum. Its phonon energy is from the cell's curvature along Q about that minimum, and its Huang–Rhys factor counts the phonons in its relaxation. A barrier on the curves is the least classical energy at which the two states meet, with the carrier at its band's edge. Tunnelling or a crossing off the line can make a real activation energy far lower, and a repulsive centre's field adds to it. Marcus's is (released − λ)²/4λ, for the mean relaxation energy λ, where the two are within twofold. A capture is inverted if it releases more than the final charge's relaxation energy. Light's energies are vertical ones, between the level and that band's edge. They're given where they lie in the gap and both charges keep the carrier on the defect, and don't show that it glows. A width is at half height, for a Gaussian. It takes one vibration along the line for all those in the cell, and so is narrower than they would give wherever soft and stiff ones both take part. A cross-section is for direct capture by many phonons alone, into one final structure, and is the coefficient over √(3kT/m), with the density-of-states mass. It leaves out capture through excited or hydrogen-like states, other vibrations, Auger capture and light, so a real one can be far larger. The carrier is taken to be in its band, though many oxides trap holes by themselves. A host's atom between the sites, with an empty site beside it, has sometimes just swung aside by about 1 Å, with its bonds whole. A small v is a vacancy.", "notes_with_values_in_HSE06_unless_they_name_another_method": ["Some of these results are doubtful; see the notes after them."], "band_gap_eV": {"HSE06": 5.77, "DD-r²SCAN": 6.95, "HISS": 6.62, "r²SCAN": 4.99}, "level_above_valence_band_eV": {"HSE06": 5.58, "DD-r²SCAN": 6.24, "HISS": 6.3, "r²SCAN": 4.9}, "distance_between_the_minima_u½Å": {"HSE06": 2.24, "DD-r²SCAN": 3.82, "HISS": 3.87, "r²SCAN": 2.24}, "longest_move_of_an_atom_Å": {"HSE06": 0.14, "DD-r²SCAN": 0.45, "HISS": 0.47, "r²SCAN": 0.14}, "part_of_each_relaxation_energy_from_ions_beyond_the_cell_eV": 0.21, "states": [{"charge": -2, "net_spin_μB": 0, "structure_in_HSE06": "One Hf lies 0.32 Å from a 4-fold site of Si, with 5 N at 1.99 to 2.75 Å. One Hf lies 0.30 Å from a 4-fold site of Si, with 5 N at 1.99 to 2.90 Å. Those two atoms are 3.01 Å apart. Of the host's other atoms, these have drawn together: N–Si from 3.11 to 2.08 Å.", "relaxation_energy_eV": {"HSE06": 0.7, "DD-r²SCAN": 0.82, "HISS": 0.86, "r²SCAN": 0.69}, "phonon_energy_meV": {"HSE06": 28, "DD-r²SCAN": 23, "HISS": 24, "r²SCAN": 27}, "Huang_Rhys_factor": {"HSE06": 19.0, "DD-r²SCAN": 28.0, "HISS": 29.0, "r²SCAN": 19.0}}, {"charge": -3, "net_spin_μB": 1, "structure_in_HSE06": "One Hf lies 0.37 Å from a 4-fold site of Si, with 5 N at 2.02 to 2.81 Å. One Hf lies 0.37 Å from a 4-fold site of Si, with 5 N at 1.99 to 2.88 Å. Those two atoms are 2.93 Å apart. Of the host's other atoms, these have drawn together: N–Si from 3.11 to 1.94 Å.", "relaxation_energy_eV": {"HSE06": 0.7, "DD-r²SCAN": 1.2, "HISS": 1.16, "r²SCAN": 0.69}, "phonon_energy_meV": {"HSE06": 30, "DD-r²SCAN": 38, "HISS": 39, "r²SCAN": 30}, "Huang_Rhys_factor": {"HSE06": 18.0, "DD-r²SCAN": 27.0, "HISS": 26.0, "r²SCAN": 18.0}}], "electron_capture": {"reaction": "Hf_Si–Hf_Si(-2) + e⁻ → Hf_Si–Hf_Si(-3)", "centre": "repulsive", "energy_released_eV": {"HSE06": 0.19, "DD-r²SCAN": 0.71, "HISS": 0.33, "r²SCAN": 0.09}, "barrier_on_the_curves_eV": {"DD-r²SCAN": 0.07}, "Marcus's_barrier_eV": {"HSE06": 0.09, "DD-r²SCAN": 0.02, "HISS": 0.12, "r²SCAN": 0.13}, "absorbed_light_that_frees_the_carrier_eV": {"HSE06": 0.89, "DD-r²SCAN": 1.53, "HISS": 1.19, "r²SCAN": 0.77}, "doubts_on_the_cross_section": "A point charge overstates the repulsion of so heavy or weakly screened a carrier.", "direct_multiphonon_cross_section_at_300_K_cm²": {"HSE06": 2.3e-22, "r²SCAN": 4.6e-23}, "in_HSE06": {"coupling_eV_per_u½Å": 0.0085, "coupling_taken_at": "Hf_Si–Hf_Si(-3)", "Sommerfeld_factor_at_300_K": 1.1e-05, "coefficient_at_300_K_cm³_per_s": 3.2e-15, "cross_section_cm²": {"150 K": 2.4e-24, "450 K": 2e-21}, "its_activation_energy_near_300_K_eV": 0.15}}, "hole_capture": {"reaction": "Hf_Si–Hf_Si(-3) + h⁺ → Hf_Si–Hf_Si(-2)", "centre": "attractive", "energy_released_eV": {"HSE06": 5.58, "DD-r²SCAN": 6.24, "HISS": 6.3, "r²SCAN": 4.9}, "barrier_on_the_curves_eV": {"HSE06": "over 2.5", "DD-r²SCAN": "over 2.5", "HISS": "over 2.5", "r²SCAN": "over 2.5"}, "Marcus's_barrier_eV": {"HSE06": "over 2.5", "DD-r²SCAN": "over 2.5", "HISS": "over 2.5", "r²SCAN": "over 2.5"}, "emitted_light_eV": {"HSE06": 4.88, "DD-r²SCAN": 5.42, "HISS": 5.44, "r²SCAN": 4.21}, "its_width_at_0_K_eV": {"HSE06": 0.48, "DD-r²SCAN": 0.45, "HISS": 0.45, "r²SCAN": 0.48}, "doubts_on_the_cross_section": "In HSE06 the capture releases over three times its relaxation energy, where one vibration gives far too little, and other routes usually take over. An attractive centre often captures much faster through its hydrogen-like states.", "direct_multiphonon_cross_section_at_300_K_cm²": {"HSE06": "under 1e-24", "r²SCAN": "under 1e-24"}, "in_HSE06": {"coupling_eV_per_u½Å": 0.0021, "coupling_taken_at": "Hf_Si–Hf_Si(-2)", "Sommerfeld_factor_at_300_K": 62.0}}, "agreement_between_methods": {"the_level_lies": {"in the gap's upper half": "HSE06, DD-r²SCAN, HISS and r²SCAN"}, "the_lower_barrier_on_the_curves_is": {"the electron's": "HSE06, DD-r²SCAN, HISS and r²SCAN"}, "the_electron's_capture_is": {"not inverted": "HSE06, DD-r²SCAN, HISS and r²SCAN"}, "the_hole's_capture_is": {"inverted": "HSE06, DD-r²SCAN, HISS and r²SCAN"}, "range_of_λ_among_the_hybrids_as_percent_of_its_mean": 34}, "atoms_in_HSE06": {"orbital_that_takes_the_carrier": "By Löwdin's projections at x = 0.5 and one k-point, which can make like atoms differ, it has 33% on Hf1 (mostly d), 28% on Hf2 (mostly d) and 6% on Si1 (mostly p), and 3% on the half of the atoms that is furthest from the defect.", "bonds_and_near_distances_that_change_most_Å_from_-2_to_-3": ["N7–Si2 2.079 → 1.945", "N9–Hf1 3.128 → 3.010", "N8–Hf1 2.745 → 2.810", "N1–Hf1 1.993 → 2.049", "N5–Hf2 2.062 → 2.110", "Si1–N7 1.834 → 1.875"], "columns": "atom | place at x = 0, in Å from the defect's middle | move to x = 1, in Å | moments at x = 0 and 1, in μB | Bader charges likewise", "nearest_atoms": ["Hf1 | 1.07 0.81 0.68 | -0.08 0.09 -0.03 | 0.00 0.26 | 2.23 2.09", "Hf2 | -1.07 -0.81 -0.68 | 0.05 0.05 0.00 | 0.00 0.23 | 2.27 2.17", "N1 | 2.48 -0.59 0.83 | -0.04 0.04 -0.03 | 0.00 0.02 | -2.22 -2.24", "N2 | -0.45 -0.39 1.17 | 0.06 -0.09 0.02 | 0.00 0.04 | -2.02 -2.06", "N3 | -0.34 -0.48 -2.52 | 0.08 -0.12 -0.02 | 0.00 0.02 | -2.25 -2.25", "N4 | -2.99 -0.13 -0.64 | -0.02 -0.06 0.01 | 0.00 0.03 | -2.24 -2.28", "N5 | -1.57 -2.81 -0.62 | -0.01 0.02 0.00 | 0.00 0.01 | -2.26 -2.28", "N6 | 0.86 1.72 2.53 | -0.01 0.00 0.03 | 0.00 0.01 | -2.27 -2.29", "N7 | 1.53 2.00 -0.98 | 0.10 0.02 -0.02 | 0.00 0.02 | -2.27 -2.31", "Si1 | 0.88 0.64 -2.02 | -0.01 -0.02 0.03 | 0.00 0.08 | 2.35 2.09", "N8 | 3.57 1.93 0.84 | 0.02 0.01 0.01 | 0.00 0.00 | -2.38 -2.38", "N9 | -0.14 3.69 0.81 | 0.02 -0.01 0.01 | 0.00 0.01 | -2.39 -2.40", "Si2 | 3.40 2.86 -0.69 | -0.03 -0.03 -0.01 | 0.00 0.01 | 3.17 3.17"]}, "curves_in_HSE06": {"columns": "x | Q in u½Å | the cell's energy in eV above its own minimum, of Hf_Si–Hf_Si(-2) | of Hf_Si–Hf_Si(-3). Brackets mark a point that the curve leaves out, as one charge's electrons are changing their state there or before it, and a dash one that wasn't obtained.", "points": ["-2.49 | -5.56 | 2.600 | –", "-1.80 | -4.03 | 1.392 | –", "-1.16 | -2.59 | 0.589 | (1.738)", "-0.54 | -1.21 | 0.133 | (1.067)", "0.00 | 0.00 | 0.000 | 0.493", "0.25 | 0.56 | 0.030 | 0.285", "0.50 | 1.12 | 0.120 | 0.130", "0.75 | 1.68 | 0.274 | 0.033", "1.00 | 2.24 | 0.495 | 0.000", "1.52 | 3.39 | 1.178 | 0.151", "2.02 | 4.52 | 2.162 | 0.616", "2.52 | 5.63 | 3.466 | 1.416", "3.02 | 6.75 | 5.164 | 2.618"]}, "host_crystal": {"primitive_cell_Å": ["0.0000 0.0000 -2.9061", "3.8027 -6.5865 0.0000", "-7.6055 0.0000 0.0000"], "supercell_matrix": [[0, 2, 1], [0, 1, -1], [-4, -1, 0]], "nearest_image_Å": 13.2, "means_over_directions_in_r²SCAN": {"optical_permittivity": 4.02, "static_permittivity": 7.75, "mean_longitudinal_optical_phonon_meV": 130}, "masses_of_one_band_and_valley_in_HSE06": {"electron": {"density_of_states": 0.71, "harmonic_mean": 0.47}, "hole": {"density_of_states": 1.0, "harmonic_mean": 0.96}}}, "notes_on_the_results": {"notes_with_values_in_HSE06_unless_they_name_another_method": ["In the search for starts this pair at -3 lay above its separated parts at every Fermi level, so there it isn't bound, and would last only while they can't move.", "In DD-r²SCAN and HISS an atom ended over 0.25 Å from its start, so the values are for another structure than HSE06's.", "In DD-r²SCAN and HISS the carrier changes its orbital on the defect between the minima. The curves keep to one orbital, so barriers beyond that change are less sure."]}, "run_times": ["HSE06 relaxation and search for lower electronic states in our DFT code, 3 runs (168 atoms): 25 to 36 s each on one H100.", "HSE06 in our DFT code: both charges' relaxations, the points of both curves, and the searches for lower electronic states (168 atoms): 162 s on one H100.", "HSE06 relaxation of the perfect supercell, and band edges in the primitive cell, in our DFT code (168 atoms): 27 s on one H200.", "HSE06 electron–phonon couplings with the band edges in our DFT code (168 atoms): 99 s on one H100.", "DD-r²SCAN in our DFT code: both charges' relaxations, the points of both curves, and the searches for lower electronic states (168 atoms): 228 s on one H100.", "DD-r²SCAN relaxation of the perfect supercell, and band edges in the primitive cell, in our DFT code (168 atoms): 17 s on one H200.", "HISS in our DFT code: both charges' relaxations, the points of both curves, and the searches for lower electronic states (168 atoms): 239 s on one H100.", "HISS relaxation of the perfect supercell, and band edges in the primitive cell, in our DFT code (168 atoms): 37 s on one H200.", "r²SCAN in our DFT code: both charges' relaxations, the points of both curves, and the searches for lower electronic states (168 atoms): 659 s on 32 vCPUs (AMD EPYC 9755).", "r²SCAN relaxation of the perfect supercell, and band edges in the primitive cell, in our DFT code (168 atoms): 12 s on 32 vCPUs (AMD EPYC)."]}